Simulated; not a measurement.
{"film": "amorphous In–Ga oxide (In:Ga = 1:5)", "defect": "one added H", "method": "Plane-wave PAW DFT in VASP 6.6.1, with the potentials In_d, Ga_d_GW, Zn, O and H, at 450 eV, in a periodic amorphous cell of about 72 metal atoms, made self-consistent at the one k-point (¼, ¼, ¼). Each run begins with a rough one in PBEsol, which in a charged cell gives a BRMIX warning, as it starts from neutral atoms. Every run is a single point at a structure that r²SCAN relaxed in our DFT code, in a cell that a learned potential had quenched. A defect's structure is a minimum from a search about one site. It needn't be the lowest there, nor its charge the stable one. The cell has one defect for about 100 O, and a uniform background cancels any charge. Its O are matched to the perfect film's by the least movement, which also names any vacant site, and a distance from the defect is from the nearest of that site and its H. r²SCAN and LAK are meta-GGAs, and HSE06 is a screened hybrid. A quadrupole coupling, as NMR sees it, is C_Q = eQV_zz/h, where V_zz is the largest principal value in size of the electric field gradient at the nucleus, with the atoms at rest and no spin. η is that tensor's asymmetry, from 0 to 1, and near 1 the sign of C_Q means little. Q is 2.85783 for ²H, −25.58 for ¹⁷O, 772 for ¹¹⁵In, 107 for ⁷¹Ga and 122 for ⁶⁷Zn, in mb (Pyykkö, Mol. Phys. 116, 1328, 2018), the last good to 8%. The cores are frozen, so their polarisation is left out. The atoms described are any H, any hydroxyl's O, the nearest metal to any H on metal and, where electrons are trapped, the nearby metal or pair of metals whose spheres gain most s electrons in r²SCAN. Beside an H, those must also match the metals that hold the electrons in our DFT code. If that leaves no O or no metal, the most changed one is added, which is that within 4 Å whose 1s level the defect moves most, up or down. In, Ga and Zn count as bonded to O within 2.65, 2.35 and 2.5 Å, and to H within 2.45, 2.2 and 2.25, and H to O within 1.3.", "film's_making": "The film is modelled by 8 cubic, periodic and stoichiometric cells of 180 atoms, with no surface and no hydrogen of their own. A learned potential cooled each from a melt, at 10 K/ps from 1,900 to 700 K, at no pressure. r²SCAN relaxed the cells to zero pressure, though a cube keeps a shear stress of about 1 GPa, and aged them: it put a vacancy (neutral, and +2) or a proton at each O, or a hydride beside each metal atom, relaxed, undid that and relaxed again, and kept any form that was over 0.04 eV lower with no O–O or metal–metal bond. A wider search can still find lower ones. A sputtered or ALD film isn't made so, and its structure may differ.", "known_errors": "Against PySCF's r²SCAN with all electrons in 11 small molecules, the gradients at In, Ga and Zn were on average 10 to 12% too small with the usual potentials, and 2 to 4% with semicore ones, which free the next s and p shells. With either they were about 4% too small at O, and 3% too large at H. In four cells of amorphous InGaZnO₄, semicore potentials raised In's by 10%, Ga's by 9% and Zn's by 4%. No value here is corrected for that. In five defects' cells with the usual potentials, a cutoff of 600 eV or four k-points moved an element's in r²SCAN by under 1% on average. No larger cell was tried, and no second code has repeated a film.", "lab_check": "Against seven measured couplings of Zn, Ga and O in crystalline oxides and hydroxides, r²SCAN's median miss was 20%, which misses our bar of 15%, LAK's 20% and HSE06's 18%. r²SCAN's were 20 to 26% too small at three Ga, 43% at the one Zn, and up to 17% too large at three O. With semicore potentials, which we tried afterwards, its median miss was 18%. We found none at In or H, or in a film.", "series": "Quadrupole couplings: added H atoms in amorphous In–Ga oxide (In:Ga = 1:5)", "cell": {"name": "cell 3, site 161", "atoms_with_no_defect": "In12 Ga60 O108", "side_Å": 13.06, "film's_density_g/cm³": 5.5}, "charge": "−1", "hydrogen_is": "H on metal", "atoms_within_4_Å_of_the_defect_or_described_below,_by_their_numbers_in_this_cell,_xyz_in_Å": "H 180: 0.00 0.00 0.00; Ga 31: -1.20 -0.01 0.96; O 129: 2.13 0.87 -0.39; Ga 46: 1.09 1.87 -1.58; O 147: -1.62 -1.83 1.27; O 128: -0.69 0.80 2.60; O 112: -2.81 0.31 0.13; O 125: 1.35 -2.48 0.28; O 132: -0.81 -0.17 -2.75; Ga 49: -0.40 -2.84 0.32; O 161: -0.72 2.23 -1.75; O 80: 0.38 2.96 0.68; O 117: -1.00 -2.53 -1.41; In 7: -2.56 -0.88 -1.74; Ga 39: 2.80 1.31 1.28; Ga 12: 0.18 2.46 2.46; Ga 18: -1.22 3.27 -0.29; O 86: 0.53 -1.87 2.92; In 10: 0.29 -1.82 -3.00; Ga 22: 2.29 -2.04 1.80; O 169: 2.10 0.92 -2.84; O 95: 3.07 -0.32 2.20; O 85: 2.28 -1.88 -2.48; O 78: -2.32 2.87 1.15; Ga 55: -0.42 -0.60 3.81; Ga 70: -1.43 1.47 -3.41", "about_this_form": ["This form came from a search for H on metal, which usually isn't the lowest at this charge: in r²SCAN a hydroxyl beside a metal–metal bond is often lower.", "The film doesn't go back once this defect is undone, so its changes include a lasting rearrangement."], "nuclei": [{"nucleus": "²H of atom 180", "is": "an H on metal", "neighbours_(and_how_many_O_each_metal_has)": "Ga at 1.53 Å (3 O); nearest O at 2.33 and 2.76 Å", "C_Q_MHz": {"r²SCAN": 0.079, "LAK": 0.082, "HSE06": 0.079}, "η": {"r²SCAN": 0.06, "LAK": 0.06, "HSE06": 0.06}}, {"nucleus": "¹⁷O of atom 129", "is": "the most changed O within 4 Å", "neighbours_(and_how_many_O_each_metal_has)": "Ga at 1.85 Å (4 O), Ga at 1.87 Å (4 O), Ga at 2.04 Å (5 O)", "from_the_defect_Å": 2.33, "in_the_perfect_film": "Ga at 1.90 Å (4 O), Ga at 1.93 Å (5 O), Ga at 1.95 Å (4 O)", "moved_from_there_Å": 1.39, "in_the_perfect_film_in_r²SCAN": {"C_Q_MHz": 6.6, "η": 0.1}, "C_Q_MHz": {"r²SCAN": 5.13, "LAK": 4.9, "HSE06": 5.25}, "η": {"r²SCAN": 0.63, "LAK": 0.62, "HSE06": 0.64}}, {"nucleus": "⁷¹Ga of atom 31", "is": "the nearest metal to an H on metal", "neighbours": "O at 1.84, 1.90 and 1.90 Å; H at 1.53 Å; nearest metal Ga at 3.00 Å", "from_the_defect_Å": 1.53, "in_the_perfect_film": "O at 1.90, 1.93, 1.94, 1.99 and 2.03 Å; nearest metal Ga at 2.73 Å", "moved_from_there_Å": 0.59, "in_the_perfect_film_in_r²SCAN": {"C_Q_MHz": -14.8, "η": 0.79}, "C_Q_MHz": {"r²SCAN": -28.5, "LAK": -28.6, "HSE06": -29.0}, "η": {"r²SCAN": 0.67, "LAK": 0.66, "HSE06": 0.67}}], "other_atoms_within_4_Å": {"columns": "the atom (and its neighbours), its distance from the defect in Å, C_Q in MHz in the perfect film in r²SCAN, the same here in r²SCAN, LAK and HSE06, and η here in r²SCAN", "rows": ["Ga 46 (4 O) 2.68 30.3 -21.5 -21.5 -22.3 0.45", "O 147 (Ga3) 2.76 5.36 5.96 5.67 6.11 0.21", "O 128 (Ga3) 2.80 4.96 6.07 5.67 6.29 0.14", "O 112 (InGa2) 2.83 6.58 5.96 5.58 6.21 0.26", "O 125 (Ga3) 2.84 4.84 5.11 4.72 5.33 0.35", "O 132 (In2Ga) 2.87 -2.58 4.72 4.36 4.95 0.62", "Ga 49 (4 O) 2.88 -16.6 -16.4 -16.6 -17.2 0.39", "O 161 (Ga3) 2.92 7.27 6.98 6.64 7.13 0.30", "O 80 (InGa2) 3.06 4.52 3.72 3.46 3.93 0.52", "O 117 (In3Ga) 3.07 -1.68 1.43 1.34 1.54 0.96", "In 7 (6 O, was 5 O) 3.22 -239 -299 -297 -314 0.71", "Ga 39 (4 O) 3.35 10.8 33.7 33.9 34.7 0.30", "Ga 12 (4 O) 3.48 17.6 -11.4 -11.3 -11.9 0.57", "Ga 18 (4 O) 3.50 13.2 21.9 22.1 22.8 0.41", "O 86 (InGa2, was Ga3) 3.51 5.09 6.28 6.02 6.37 0.59", "In 10 (5 O) 3.52 254 -239 -237 -251 0.81", "Ga 22 (5 O) 3.56 12.1 -17.3 -17.4 -17.9 0.86", "O 169 (Ga3) 3.65 7.50 5.71 5.39 5.88 0.18", "O 95 (Ga3) 3.79 7.16 7.13 6.76 7.29 0.14", "O 85 (InGa2) 3.86 4.47 3.92 3.70 4.07 0.27", "O 78 (InGa2) 3.87 5.42 5.05 4.77 5.21 0.14", "Ga 55 (4 O) 3.88 -23.7 17.4 17.5 18.3 0.89", "Ga 70 (5 O) 3.98 22.3 -27.1 -27.5 -28.0 0.64"]}, "run_times": ["r²SCAN ground state, with core levels and field gradients, in VASP, 2 runs (180 to 181 atoms): 635 to 642 s each on 16 vCPUs (AMD EPYC, Intel Xeon).", "LAK ground state, with core levels and field gradients, in VASP (181 atoms): 1,082 s on 16 vCPUs (AMD EPYC).", "HSE06 ground state, with core levels and field gradients, in VASP (181 atoms): 3,750 s on 16 vCPUs (AMD EPYC)."]}